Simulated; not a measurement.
{"formula": "Li3AlF6", "space_group": "Pna2_1", "property": "point defect", "of": {"defect": "Al on Li's site", "site": ["Li", "4a", 0.1253, 0.6452, 0.4892]}, "method": {"name": "r²SCAN supercell at one k-point, searched from several starting structures in PBEsol, corrected for its size, and set against HSE06's band edges", "program": "VASP 6.6.1, with our DFT code for the band edges and the permittivity, and pydefect 0.10.1 for the correction"}, "notes": ["This Al has its usual valence at a charge of +2, so at −2 and −3 the last electrons may be trapped on the host's atoms beside it. Only the nearest neighbours are listed, so longer bonds may be left out.", "The remaining notes are on the crystal's structure and ground state.", "The gap of a halide in r²SCAN is typically 25 to 35% too narrow, by our tests."], "caution": "Some of these results are doubtful; see the notes after them.", "values": {"stable_charges": null, "transition_levels": null, "formation_energy_with_fermi_level_at_valence_band_top_eV": null, "formation_energy_with_fermi_level_in_mid_gap_eV": null}, "structure": {"cell": {"a": 9.433, "b": 8.188, "c": 4.853}, "sites": [["Li", "4a", 0.1041, 0.0474, 0], ["Li", "4a", 0.1253, 0.6452, 0.4892], ["Li", "4a", 0.1464, 0.4517, 0.994], ["Al", "4a", 0.1285, 0.2597, 0.496], ["F", "4a", 0.0127, 0.4101, 0.6645], ["F", "4a", 0.0241, 0.257, 0.1847], ["F", "4a", 0.0279, 0.0971, 0.6445], ["F", "4a", 0.2255, 0.4334, 0.356], ["F", "4a", 0.237, 0.2659, 0.8009], ["F", "4a", 0.2458, 0.1173, 0.3221]], "relaxed_in": "r²SCAN", "starting_structure": "a calculated one from the Materials Project"}, "ground_state": {"method": "r²SCAN", "program": "our DFT code", "energy_above_hull_meV_per_atom": 0, "magnetic_order": "none"}, "notes_on_the_results": {"notes": ["Charges from +2 to −4 were calculated, in a supercell of 80 atoms whose images lie 9.5 Å apart. There, at one mean-value k-point, away from Γ, VASP relaxed 30 defect structures with PBEsol, and then, with r²SCAN, the best at each charge that the defect held. A relaxation stops, often at its first step in the second functional, once it is predicted to gain under 4 meV more in the first or 8 meV in the second, and that gain is counted. One that runs out of steps may have up to 50 meV left. The size correction (after Kumagai and Oba) uses a static permittivity of 6.8 to 7.7 by axis. Of three sites it is on the one that is lowest at a charge of +2, by 0.03 and 0.03 eV in PBEsol. Its other charges were started only there, and on another site its levels may differ.", "The band edges are HSE06's, by our DFT code, 10.7 eV apart. Aligned by the mean electrostatic potential, HSE06's valence-band top lies 1.13 eV below r²SCAN's, and its conduction-band bottom 0.28 eV above r²SCAN's, whose gap is 9.29 eV with the supercell's settings. Unless it is said below, a deep level stays put while those edges move, so its depth changes by that edge's shift.", "The defect's levels aren't settled, since at a charge of −2 and −4 the whole cell rearranged. Started from the same rearrangement, the perfect supercell gains nothing that matters in PBEsol, so the rearrangement is the defect's own, and reaches too far for this cell.", "The study goes on without counting those runs of the defect, so none of the numbers below is settled. That leaves no calculated state at a charge of −4, though one there may be stable. It may lie far lower, so any formation energy below may be far too high, and any charge beyond those that were calculated is a guess. As the Fermi level rises through the gap, the defect's charge goes from +2 to 0, then −1, then −2, then −3. (+2/0) lies 8.00 eV above the valence-band top and 2.69 eV below the conduction-band bottom. It takes more than one electron at once (negative U), and there the charge +1 lies 0.51 eV higher. (0/−1) lies 9.36 eV above the valence-band top and 1.33 eV below the conduction-band bottom. (−1/−2) lies 9.81 eV above the valence-band top and 0.89 eV below the conduction-band bottom. (−2/−3) lies 10.53 eV above the valence-band top and 0.16 eV below the conduction-band bottom.", "At a charge of +2, it has 6 F at 1.77 to 1.88 Å, where Li had 5 F at 1.87 to 2.09 Å. At a charge of 0, it has 3 F at 1.85 to 2.16 Å, where Li had 5 F at 1.87 to 2.09 Å (of which 2 F are now 2.71 to 3.27 Å away), and lies 1.2 Å off the site. At a charge of −1, with one unpaired electron and 55% of the atoms' spin on two Al, it has 2 F at 1.90 Å, where Li had 5 F at 1.87 to 2.09 Å (of which 3 F are now 2.52 to 3.51 Å away), and lies 1.5 Å off the site, and one F atom has moved 1.3 Å away from the defect's site. At a charge of −2, it has 2 F at 1.79 to 1.98 Å, where Li had 5 F at 1.87 to 2.09 Å (of which 3 F are now 2.68 to 3.25 Å away), and lies 1.1 Å off the site, and one F atom has moved 1.7 Å off its site. At a charge of −3, with one unpaired electron and 43% of the atoms' spin on one Al, it has 1 F at 1.78 Å, where Li had 5 F at 1.87 to 2.09 Å (of which 4 F are now 2.49 to 3.37 Å away), and lies 1.1 Å off the site, and 2 F atoms have moved 1.7 to 1.9 Å off their sites.", "Formation energy, not settled: −0.97 eV with the Fermi level in mid-gap (−11.67 eV at the valence-band top and 1.96 eV at the conduction-band bottom), under the conditions of growth that favour the defect most, with chemical potentials, counted from the elements at 0 K, of 0.00 eV for Al and −1.26 eV for Li, in equilibrium with elemental Al and solid AlF₃ from the Materials Project. Under the conditions that favour it least, it costs 8.45 eV more. Where the energy is below zero, the defect would form until it had moved the Fermi level.", "At a charge of −1 the defect can capture a hole from the valence-band top, which frees 9.36 eV. Its luminescence isn't settled, since its levels aren't, so these numbers are only for information. The atoms then move, by 7.7 amu^½ Å in mass-weighted distance, and give 2.38 eV to phonons, so the emission peaks at 6.98 eV. Of that relaxation, 0.76 eV is the correction for the cell's size, mostly for the ions' polarisation beyond it. The motion and its forces are only those within the cell. By the forces that set off that motion, the phonons' mean energy is 49 meV, and so the Huang–Rhys factor is 49. That makes the band 0.80 eV wide at half its height in the cold, and 0.94 eV at 300 K. The two states' parabolas cross 5.1 eV up, which is the classical barrier to capture without light. Any error in HSE06's gap passes into these energies.", "At a charge of −2 and −4 at least one starting structure didn't settle, or rearranged the whole cell, and is left out. That near the conduction-band bottom, and at so high a charge, (−2/−3) may not lie in the gap at all, given the error of the correction for the cell's size.", "These further numbers aren't settled. States at a charge of −2 and −4 aren't counted, since the whole cell rearranged. If they are counted, then by r²SCAN's own states, at +2, +1, 0, −1, −2, −3 and −4, (−1/−2) lies 1.16 eV below the conduction-band bottom, and (−2/−4) lies 1.08 eV below the conduction-band bottom.", "Another form of this crystal is 2 meV per atom lower, so this one may be unstable to a distortion that this supercell can't hold."], "on_the_method": {"known_error": "This sort of defect wasn't checked systematically, but donors' levels deeper than 0.1 eV were 0.4 eV from measured ones on average, and anion vacancies' 0.6 eV; formation energies were 0.5 eV off for Schottky and Frenkel pairs, nearly all in halides, and a like calculation of neutral oxygen vacancies was 0.8 eV off."}}, "run_times": {"this_property": ["Our DFT code, r²SCAN single point (40 atoms, 45 k-points): 24 s on 4 vCPUs (Intel Xeon).", "Our DFT code, HSE06 single point (40 atoms, 16 k-points): 1.8 min on 16 vCPUs (AMD EPYC).", "Our DFT code, r²SCAN single point with band energies (40 atoms, 54 k-points, bands at 4 k-points): 10 s on 16 vCPUs (AMD EPYC).", "Our DFT code, r²SCAN DFPT Γ-point phonons, permittivity and Born charges with their ground state (40 atoms, 45 k-points, further k-points of its own for the field's response): 2.6 min on 16 vCPUs (AMD EPYC).", "pydefect, finite-size charge corrections, 36 runs: 2 to 3 s each on 4 vCPUs, summing to 78 s.", "Its runs, timed or not, include those on the perfect crystal, and any on an element, but not those behind its hull of competing phases."]}}